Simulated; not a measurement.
{"formula": "HfIn", "space_group": "C2/m", "property": "electric field gradients and quadrupole couplings", "method": {"name": "r²SCAN", "program": "dft", "known_error": "In our tests on 74 crystals, 83 quadrupole couplings of various elements lay typically 10% from the measured ones, and within 25% four times in five, though small ones can be far off."}, "notes": ["The gradients are for atoms at rest. Vzz is the tensor's principal value of largest size. A coupling is the size of eQVzz/h, for the isotope's tabulated quadrupole moment Q (Stone, IAEA, INDC(NDS)-0833, 2021).", "Spin–orbit coupling is left out, which can move the gradients at and beside Hf and In. In our tests it moved some heavy elements' by next to nothing, and Bi's in Bi₂Se₃ by over half."], "caution": "Some of these results are doubtful; see the notes after them.", "structure": {"cell": {"a": 11.281, "b": 3.232, "c": 5.274, "beta": 114.78}, "sites": [["Hf", "4i", 0.1271, 0, 0.4408], ["In", "4i", 0.3759, 0, 0.0577]], "relaxed_in": "r²SCAN", "starting_structure": "a calculated one from the Alexandria database"}, "values": {"sites": {"Hf": {"Vzz_1e21_V_per_m2": 12.5, "asymmetry": 1.0, "isotope": "177Hf", "quadrupole_coupling_size_MHz": 1016, "highest_NQR_line_MHz": 194}, "In": {"Vzz_1e21_V_per_m2": -16.2, "asymmetry": 0.31, "Vzz_axis": "at 36° to its shortest bond (to Hf)", "isotope": "115In", "quadrupole_coupling_size_MHz": 302, "highest_NQR_line_MHz": 49.9}}}, "ground_state": {"method": "r²SCAN", "program": "dft", "energy_above_hull_meV_per_atom": 53, "magnetic_order": "none"}, "notes_on_the_results": {"notes": ["By Löwdin's projections, In's p orbital along the axis of Vzz holds 0.94 electrons, and the two across it 0.68 each on average. These counts move charge from anions to cations, so they compare only between sites with like neighbours, and to about 0.03 electron. In our tests such counts followed large changes of a gradient, but not always those of about 10%.", "At Hf, a coarser mesh of k-points may change the gradient by up to a quarter, or by 0.04 × 10²¹ V/m² where it is small.", "Where the asymmetry is near 1, Vzz's sign and axis say little.", "The remaining notes are on the crystal's structure and ground state.", "The crystal lies 53 meV per atom above another structure of this formula, one built by analogy with a form of ZrIn, in space group P4/mmm."]}, "run_times": {"this_property": ["r²SCAN single point with electric field gradients, 2 runs (4 atoms): 13 s (5,120 k-points) and 30 s (12,288 k-points) on 16 vCPUs (AMD EPYC).", "r²SCAN single point (4 atoms, 3,000 k-points): 12 s on 16 vCPUs (AMD EPYC).", "Together these used 15 vCPU-minutes."]}}